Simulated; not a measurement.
{"formula": "NaTl2CdCl5", "space_group": "Cmc2_1", "property": "orbital make-up of the electronic states", "method": {"name": "r²SCAN+rVV10, with Löwdin's projections of the states", "program": "our DFT code", "known_error": "In our tests on 61 crystals, our DFT code and VASP agreed within 0.05 eV on a centre and 1 point on a share nine times in ten, but another choice of orbitals often changes a share by 10 to 60% of itself, and typically moves a centre by 0.1 eV, or by 0.3 for an early metal's d and 0.7 for a metal's p."}, "notes": ["Our DFT code projects the states on free atoms' orbitals, made orthogonal by Löwdin's method, and our own script averages over energy, so counts and shares are approximate.", "A shell's centre is the mean energy of the middle 80% of its filled states, over all its element's atoms, and its marks are the means around their 10% and 90% points. Its count includes its share of the bonds, so a formally empty shell has one too.", "In our tests against measurement (in arXiv:1505.05245 and arXiv:2007.11150), r²SCAN put the d states of Zn and Cd 1.6 to 3.2 eV too high.", "Energies are from the valence-band top, and states are counted down to −17 eV. A shell may have gaps between its marks, so its centre is a mean and needn't be a level. Weight in a distant band can pull a mark far out, and the centre too.", "The shares of the highest filled and the lowest empty state are means over any states that are degenerate with them. Those within 0.3 eV can differ, since a flatter band nearby can outweigh that state.", "The rest of the states lies in shells that aren't named, such as most elements' outer s, or in no orbital, as between the atoms. At the lowest empty state it is so large that the named shells are a poor description. Most metals' empty p shells aren't projected on, so their neighbours' counts and shares take in part of that weight.", "These states are calculated without spin–orbit coupling, which would split Tl 6p.", "The remaining notes are on the crystal's structure and ground state.", "Without spin–orbit coupling, the gap in r²SCAN+rVV10 of a halide of Tl or Pb is typically about 10% too narrow.", "With spin–orbit coupling a gap in r²SCAN+rVV10 is usually too narrow, so it needn't be nearer the real one than the gap without."], "values": {"filled_shells": {"Tl 6s": {"electrons_per_atom": 1.9, "centre_eV": -3.16, "lower_mark_eV": -4.8, "upper_mark_eV": -0.4}, "Tl 6p": {"electrons_per_atom": 0.8, "centre_eV": null, "lower_mark_eV": null, "upper_mark_eV": -1.5}, "Cd 4d": {"electrons_per_atom": 10.0, "centre_eV": -7.41, "lower_mark_eV": -7.6, "upper_mark_eV": -7.1}, "Cl 3p": {"electrons_per_atom": 5.6, "centre_eV": -2.08, "lower_mark_eV": -3.8, "upper_mark_eV": -1.1}}, "shares_within_0.3_eV_of_the_valence_band_top_percent": {"Cl 3p": 62, "Tl 6s": 34, "Tl 6p": 2, "the rest": 1}, "shares_within_0.3_eV_of_the_conduction_band_bottom_percent": {"Tl 6p": 52, "Cl 3p": 11, "Tl 6s": 1, "the rest": 36}, "shares_of_the_highest_filled_state_percent": {"Cl 3p": 61, "Tl 6s": 36, "Tl 6p": 1, "the rest": 1}, "shares_of_the_lowest_empty_state_percent": {"Tl 6p": 36, "Cl 3p": 13, "the rest": 51}}, "structure": {"cell": {"a": 4.022, "b": 17.424, "c": 13.86}, "sites": [["Na", "4a", 0, 0.0245, 0], ["Tl", "4a", 0, 0.3577, 0.1616], ["Tl", "4a", 0, 0.404, 0.7798], ["Cd", "4a", 0, 0.2876, 0.4412], ["Cl", "4a", 0, 0.0105, 0.6813], ["Cl", "4a", 0, 0.1389, 0.4645], ["Cl", "4a", 0, 0.1845, 0.0642], ["Cl", "4a", 0, 0.226, 0.8135], ["Cl", "4a", 0, 0.4337, 0.3926]], "relaxed_in": "r²SCAN+rVV10", "starting_structure": "a calculated one from the Alexandria database"}, "ground_state": {"method": "r²SCAN+rVV10", "program": "our DFT code", "energy_above_hull_meV_per_atom": 48, "magnetic_order": "none"}, "notes_on_the_results": {"notes": ["Part of Tl 6p lies far down, among the s bands, which pull its lower mark down to −14.4 eV, and can pull its centre too, which comes out at −4.91 eV, so neither is given as a value."]}, "run_times": {"this_property": ["Our DFT code, r²SCAN+rVV10 single point with density of states (18 atoms, 147 k-points, 784-point k-mesh for the density of states): 2.8 min on 16 vCPUs (Intel Xeon)."]}}